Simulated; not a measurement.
{"property": "adsorption energy", "adsorbate": "BuPO3H2", "adsorbate_name": "butylphosphonic acid", "adsorbate_formula": "C4H11O3P", "surface": "dried amorphous SiO₂, with strained, exposed Si and 1.4 free OH per nm²", "series": ["Adsorption of butyl compounds, BuX, on dried amorphous SiO₂, with strained, exposed Si and 1.4 free OH per nm², changing the head group X", "Adsorption of BuPO3H2 on amorphous SiO₂, changing how the surface is ended"], "definition": "The energy of the slab with one adsorbate, less those of the relaxed clean slab and the free adsorbate, so that a negative one means binding. It has no zero-point, thermal or spin–orbit term.", "method": "Plane-wave PAW DFT, with a dipole correction and Gaussian smearing of 0.01 eV, extrapolated to none. r²SCAN+rVV10 relaxed the slabs at a cutoff of 570 eV with the Γ point. rev-vdW-DF2, RPBE-D3, HSE06-D3 and ωB97M-V are self-consistent single points on those structures, at 510 eV (570 for ωB97M-V). D3 is the dftd3 library's, with zero damping for RPBE and Becke–Johnson damping for HSE06. The free adsorbate is in a box, at Γ, relaxed from a conformer that the learned potential OrbMol chose. The DFT code's cutoffs are the middle of a smooth edge, and its single points have its search for lower electronic states. The slab's runs have no spin, and that with the adsorbate was tested for a magnetic state.", "slab": "The slab was cut from a glass that the learned potential PET-MAD-S 1.6 quenched from the melt, and that r²SCAN+rVV10 relaxed to zero stress. Its lower part is held, and the cut bonds there are capped with H or OH. That potential chose which silanols to condense, and annealed the top, and r²SCAN+rVV10 then chose among several forms. Its cell has 58 O, 29 Si and 8 H, and one adsorbate on one side, which is 0.69 per nm².", "search": "The learned potential PET-MAD with D3 and another learned potential proposed poses from 240 starts and 48 further moves. DFT took a few steps in 13 trials, and went on to relax 6. The search was for the whole molecule, and didn't look for its reactions, whose products may lie much lower. Starts were put in contact, so a barrier may lie between the gas and a structure here.", "known_errors": "Against 14 measured energies of small molecules on hydroxylated silica, r²SCAN+rVV10 failed our check. It missed them by 0.51 eV on average (95% of their mean), mostly binding too strongly, and changes between like cases by 0.30 eV (326%). The other methods' errors in the energies were 83% in rev-vdW-DF2, 78% in RPBE-D3, 101% in HSE06-D3 and 93% in ωB97M-V. All but one of those cases set a powder against the best site of a small patch of glass, which has deep hollows and strained Si. They leave out additions across a Si–O bond, by a rule made after the first results. On quartz, the one crystal, r²SCAN+rVV10's error was 5%. None of those adsorbates had P. In 76 adsorptions of molecules on silicon and, less often, its oxide and nitride, mostly weak ones, the mean differences from our values corrected to CCSD(T) were 8% (0.05 eV) for r²SCAN+rVV10, 10% for rev-vdW-DF2, 12% for ωB97M-V, 15% for RPBE-D3 and 17% for HSE06-D3. In 70 random cases, two searches that were at least as thorough as this one differed by over 0.05 eV in five (by up to 1.2 eV, or about 50%), and in a sixth only one of them found a minimum with the molecule whole. So a lower structure is missed in a few per cent or more. In 25 cases, 1.3 to 2 times the area moved the energy by 0.02 eV on average (1%), and 0.19 at most. In 27 cases on nine crystalline faces, a slab half as thick again moved it by 0.01 eV on average (1%) and 0.08 at most, but on rutile TiO₂(110) the thickness moved it by up to 0.3 eV (12%). ", "notes": ["This is one patch of 1.5 nm² of one glass, whose sites differ from each other and from other patches'. It has strained small rings, and hollows about 5 Å deep. Its two silanols are a vicinal pair, with no hydrogen bond. One top Si is strongly flattened, and may be unusually reactive.", "The energies here count from a higher, metastable form."], "lower_product_from_another_start": {"about": "So in r²SCAN+rVV10 the whole adsorbate is at best metastable. The barrier to this wasn't calculated and may be high, and other products may lie lower.", "binding": "It is split into C4H10O3P (bonded to the surface's Si) and H (bonded to the surface's O). Within the adsorbate 1 O–H bond opened. Within the slab 1 Si–O bond opened."}, "in_r²SCAN+rVV10": {"geometry": {"about": "A bond here is a distance within 0.4 Å of the sum of two covalent radii, or 0.3 Å with H.", "binding": "1 of its O is bonded to 1 Si of the surface. It donates 2 hydrogen bonds and accepts 1 hydrogen bond.", "bonds_to_the_surface": {"adsorbate O (which had bonds to 1 P) to surface Si (which had bonds to 4 O)": {"ang": [1.74], "bond_index_ICOBI": [0.56]}}, "hydrogen_bonds_ang": [{"adsorbate O–H···O": 1.52}, {"adsorbate O–H···O": 1.88}, {"surface O–H···O": 1.94}], "height_of_its_lowest_O_over_the_outermost_O_ang": -0.55, "its_most_changed_bonds_free_and_adsorbed_ang": {"O–H": [[0.964, 1.042], [0.963, 0.985]], "P–O": [[1.468, 1.535], [1.604, 1.564], [1.601, 1.562]], "P–C": [[1.787, 1.765]]}, "largest_move_in_the_slab_but_for_H_ang": {"O": 0.39}, "shortest_distance_to_its_periodic_images_ang": 7.22}, "parts_of_the_energy_eV": {"straining_the_slab": 1.42, "straining_the_adsorbate": 0.54, "joining_the_two_in_those_shapes": -4.44}, "rVV10's_term_within_the_whole_eV": -0.42, "bader_charges_e": {"net_on_the_adsorbate's_atoms": -0.02, "at_its_closest_bonds_before_and_after": {"adsorbate O (which had bonds to 1 P)": [-1.54, -1.61], "surface Si (which had bonds to 4 O)": [3.31, 3.34]}}, "dipole_of_the_free_adsorbate_debye": 1.45, "shift_of_the_vacuum_level_on_adsorption_eV": -0.81, "other_relaxed_structures": [{"binding": "1 of its O is bonded to 1 Si of the surface. It donates 2 hydrogen bonds.", "closest_bonds": ["adsorbate O (which had bonds to 1 P) to surface Si (which had bonds to 4 O), 1.74 Å"], "energy_from_the_same_zero_eV": -2.48}], "structure": {"about": "In Å, from the slab's nearest atom, with z along the outward normal.", "cell_ang": [[12.048, 0.0, 0.0], [-0.184, 12.041, 0.0], [0.0, 0.0, 34.0]], "adsorbate": ["C 5.60 -4.11 3.78", "C 4.87 -2.79 3.97", "C 4.20 -2.34 2.67", "C 3.47 -1.00 2.82", "P 2.66 -0.57 1.32", "O 1.59 -1.61 0.98", "O 1.94 0.82 1.39", "O 3.80 -0.54 0.25", "H 4.91 -4.90 3.46", "H 6.38 -4.03 3.01", "H 6.08 -4.44 4.71", "H 5.57 -2.02 4.30", "H 4.11 -2.88 4.75", "H 4.96 -2.25 1.88", "H 3.49 -3.10 2.34", "H 2.71 -1.03 3.61", "H 4.16 -0.18 3.07", "H 1.06 0.70 0.84", "H 3.41 -0.52 -0.66"], "nearest_atoms_of_the_slab": ["O 0.00 0.00 0.00", "Si 0.74 -1.57 -0.54", "O 1.72 -0.51 -1.50", "H 2.90 2.49 1.15", "O 1.64 -2.91 -1.11", "O 3.87 -2.15 -2.47", "O -1.05 2.28 0.27", "Si -1.36 0.79 -0.35", "O -0.79 -2.32 -0.41", "Si 1.77 0.23 -2.93", "O 3.12 1.10 -3.05", "O 3.38 3.31 0.99", "O 5.46 -0.07 -2.68", "O 5.99 -4.47 -0.06", "Si 5.40 -1.71 -2.77", "Si 2.85 -3.37 -2.09", "Si 4.73 1.31 -3.17", "O 1.05 4.16 0.14", "O 3.59 -6.21 0.40", "Si -0.51 3.77 -0.21", "O 6.38 -2.39 -1.68", "Si 7.15 -3.60 -0.90", "O 1.71 -0.93 -4.06", "O 8.40 -2.88 -0.04", "O -2.52 -0.39 -0.07", "Si 2.67 4.38 0.01"]}}, "orbital_levels_from_the_vacuum_eV": {"about": "A thin slab's edges differ from a thick crystal's, and may be those of either face. An empty level within 1.2 eV of the vacuum is left out.", "r²SCAN+rVV10": {"clean_slab_over_the_whole_zone": {"highest_filled": -8.0, "lowest_empty": -2.19}, "free_adsorbate": {"highest_filled": -7.17}, "with_the_adsorbate_on_the_mesh": {"highest_filled": -7.13, "lowest_empty": -1.33, "shares_of_those_on_the_adsorbate": [0.02, 0.09]}}, "HSE06": {"clean_slab_over_the_whole_zone": {"highest_filled": -8.93, "lowest_empty": -2.01}, "free_adsorbate": {"highest_filled": -8.02}, "with_the_adsorbate_on_the_mesh": {"highest_filled": -8.02, "shares_of_those_on_the_adsorbate": [0.02]}}}, "runs_below": "They are those on the slab with its adsorbate, and any that ran out of memory. The references' had like inputs, and are left out with their warnings. The first steps were stopped after six on purpose, which the DFT code can call a failure.", "run_times": ["relaxations with a learned potential, and not DFT (114 atoms): 73 s on one shared H100.", "search for poses with the learned potential PET-MAD-S 1.6.0 and D3 (114 atoms): 1,530 s on 16 vCPUs (AMD EPYC).", "r²SCAN+rVV10 first steps from several poses in the DFT code, 4 runs (114 atoms): 142 to 992 s each on 8 vCPUs (AMD EPYC, Intel Xeon).", "r²SCAN+rVV10 relaxation, 6 runs (114 atoms): 111 to 816 s each on 8 vCPUs (AMD EPYC, Intel Xeon).", "run in the DFT code that needed more memory, 5 runs: 74 to 1,152 s each on 8 vCPUs (AMD EPYC, Intel Xeon).", "r²SCAN+rVV10 single point, 3 runs (114 atoms): 52 to 98 s each on 16 vCPUs (AMD EPYC).", "rev-vdW-DF2 and RPBE single points, 2 runs (114 atoms): 48 to 67 s each on 8 vCPUs (AMD EPYC, Intel Xeon).", "HSE06 single point, 2 runs (114 atoms): 376 to 587 s each on 8 vCPUs (Intel Xeon).", "ωB97M-V single point, 2 runs (114 atoms): 1,177 to 1,361 s each on 16 vCPUs (Intel Xeon)."]}